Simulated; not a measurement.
{"formula": "LaScIn", "space_group": "P4/nmm", "property": "plasma frequency and Fermi velocity", "method": {"name": "r²SCAN", "program": "The DFT code and BoltzTraP2 26.3.1", "known_error": "In our tests on 28 metals, its plasma frequencies missed the measured ones by 13% in the median and were mostly too high, most of all in the magnets Fe and FeSn, at 1.7 and 2.6 times the measured."}, "notes": ["BoltzTraP2 interpolated the bands from 288 irreducible k-points. The sums over the Fermi surface are at 300 K, without spin–orbit coupling. The plasma frequency is Drude's, unscreened. All electrons are taken to have one mean free path λ, which isn't calculated. Correlations that make electrons heavier are left out.", "These are the figures of the magnetic order that is given, and can change much with that order.", "The remaining notes are on the crystal's structure and ground state.", "r²SCAN can give a metal moments that are too large, or that the real one lacks, and can choose the wrong order."], "values": {"plasma_frequency_eV": 1.73, "rms_fermi_velocity_1e5_m_per_s": 2.87, "resistivity_times_mean_free_path_1e-16_ohm_m2": 50.1, "lowest_plasma_frequency_eV": 1.67, "highest_plasma_frequency_eV": 1.85, "resistivity_times_mean_free_path_along_best_axis_1e-16_ohm_m2": 42.8, "resistivity_times_mean_free_path_along_worst_axis_1e-16_ohm_m2": 54.9, "spin_polarisation_of_current_percent": 54}, "structure": {"origin_choice": 2, "cell": {"a": 4.77, "c": 7.949}, "sites": [["La", "2c", 0.25, 0.25, 0.3452], ["Sc", "2a", 0.75, 0.25, 0], ["In", "2c", 0.25, 0.25, 0.7678]], "relaxed_in": "r²SCAN", "starting_structure": "a calculated one from the Alexandria database"}, "ground_state": {"method": "r²SCAN", "program": "dft", "energy_above_hull_meV_per_atom": 6, "magnetic_order": "ferromagnetic"}, "notes_on_the_results": {"notes": ["The plasma frequency is 1.67 eV in the ab plane and 1.85 along c, with a root mean square of 1.73.", "The resistivity times λ is 54.9 × 10⁻¹⁶ Ω m² in the ab plane and 42.8 along c, with a harmonic mean of 50.1.", "The mean plasma frequency is 1.52 eV for the majority spin and 0.83 eV for the minority spin, which add in squares. In these sums the two spins have 0.37 and 0.05 states per eV and atom, with root-mean-square velocities of 2.68 and 4.07 × 10⁵ m/s. With one relaxation time, the current's spin polarisation is 54%, in favour of the majority spin."]}, "run_times": {"this_property": ["r²SCAN single point with band energies, 5 runs (6 atoms, 512 k-points, spin-polarised): from 13 s (bands at 50 k-points) to 24 s (bands at 320 k-points) on 16 vCPUs (AMD EPYC), summing to 99 s.", "BoltzTraP2, band interpolation and Boltzmann transport, 3 runs (6 atoms): from 5 s (14 bands, 288 irreducible k-points) to 6 s (14 bands, 126 irreducible k-points) on 4 vCPUs (AMD EPYC), summing to 17 s.", "Together these used 28 vCPU-minutes."]}}